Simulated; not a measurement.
{"formula": "Ag2SO4", "space_group": "Fddd", "property": "relaxed structure and ground state", "method": {"name": "rVV10", "program": "VASP 6.6.1", "in_general": "The crystal is relaxed with density functional theory in VASP, a plane-wave PAW code, using rVV10, a nonlocal van der Waals functional, with spin. DFT starts from a learned potential's guess (PET-MAD or PET-OMat) where that lies near the starting structure, and from the starting structure too where the guess goes far. A few collinear magnetic orders are tried wherever a moment survives, and the relaxation keeps the starting symmetry unless such an order lowers it. All this is at 0 K, for perfectly ordered crystals, without zero-point energy, spin–orbit coupling or a Hubbard U. VASP gives the energies, forces and stresses, and our own optimiser moves the atoms and the cell, with the stress corrected for the finite cutoff."}, "structure": {"origin_choice": 2, "cell": {"a": 5.592, "b": 11.142, "c": 12.643}, "sites": [["Ag", "16f", 0.125, 0.427, 0.125], ["S", "8a", 0.125, 0.125, 0.125], ["O", "32h", 0.0281, 0.2956, 0.4441]], "relaxed_in": "rVV10", "starting_structure": "a measured one from the Crystallography Open Database", "before_relaxation": {"space_group": "Fddd", "origin_choice": 2, "cell": {"a": 5.796, "b": 10.224, "c": 12.667}, "sites": [["Ag", "16f", 0.125, 0.4437, 0.125], ["S", "8a", 0.125, 0.125, 0.125], ["O", "32h", 0.0192, 0.2888, 0.4429]]}}, "values": {"volume_Å3_per_atom": 14.07, "density_g_per_cm3": 5.26, "formation_energy_eV_per_atom": -0.911, "band_gap_eV": 0.96, "least_direct_gap_eV": 1.19, "magnetic_order": "none"}, "measured": ["Measured at an unlisted temperature: a = 5.796 Å, b = 10.224 Å and c = 12.667 Å (Brese et al., Journal of Solid State Chemistry, 1990; COD 1509700). The relaxed volume is 4.9% larger. In the measured cell, the relaxed fractional coordinates put every atom within 0.18 Å of its measured place."], "notes_on_the_results": {"notes": ["Relaxed Ag₂SO₄: space group Fddd, 14 atoms in the primitive cell, 14.07 Å³ per atom, 5.26 g/cm³", "Neighbours: Ag has 6 O (2 at 2.37, 2 at 2.50 and 2 at 2.77 Å) and 2 Ag at 3.03 Å. S has 4 O at 1.51 Å. O has 1 S at 1.51 Å and 3 Ag (1 at 2.37, 1 at 2.50 and 1 at 2.77 Å).", "Formation energy: −0.911 eV per atom, from fcc Ag (space group Fm-3m), orthorhombic S₈ (space group Fddd) and O₂ molecules.", "Magnetism: no moments. No lower state came from starting with parallel or opposed spins.", "Band gap (rVV10): 0.96 eV, indirect, from a point near k = (0, 0, 0.81) to Γ. The least direct gap is 1.19 eV, at Γ. Here k is in the reciprocal axes of the conventional cell."]}, "run_times": {"this_calculation": ["VASP, rVV10 single point, 5 runs (14 atoms): from 46 s (45 k-points, light settings) to 2.3 min (192 k-points) on 16 vCPUs, summing to 7.2 min.", "The learned potential PET-OMat, finite-difference Hessian to precondition DFT's relaxation, 2 runs (14 atoms): 10 to 13 s each on 4 vCPUs.", "VASP, rVV10 relaxation, 2 runs (14 atoms): 3.2 min (75 k-points, 3 steps) and 6.0 min (32 k-points, 9 steps) on 16 vCPUs (Intel Xeon).", "VASP, rVV10 single point with band energies (14 atoms, 108 k-points, bands at 137 k-points): 3.2 min on 16 vCPUs (AMD EPYC).", "Together these used 5.2 vCPU-hours."]}}